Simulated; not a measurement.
{"formula": "Mg2CrPt9", "space_group": "P4/mmm", "property": "magnetic ground state among collinear orders", "method": {"name": "r²SCAN", "program": "dft", "known_error": "On metals of V to Ni other than oxides and halides in our tests, it told rightly whether a magnet has a net moment or is an antiferromagnet in 82 of 96, made strong magnets' net moments 14% too large on average, and gave moments to 13 of 22 that have no magnetic order. Its competing phases and elements may have used any of our builds. Put on one zero, their energies agreed within 0.13 meV per atom in nine of ten, but about one magnetic run in fifty ended in another state."}, "notes": ["The moments are spins alone, and a site's is that within a sphere whose radius is about 0.4 of its atom's shortest bond.", "The values with spin–orbit coupling rest on a further run, with no atom moved and the spins started along c. All the others leave it out.", "Plain r²SCAN's moments in the antiferromagnetic metals that we tested were about right where the measured ones are large, but 1 to 2 μB too high where those are about 2 μB or less. Plain r²SCAN also gives moments, small or large, to many metals that have no magnetic order."], "caution": "Some of these results are doubtful; see the notes after them.", "structure": {"cell": {"a": 3.925, "c": 11.714}, "sites": [["Mg", "2g", 0, 0, 0.3341], ["Cr", "1a", 0, 0, 0], ["Pt", "1c", 0.5, 0.5, 0], ["Pt", "2e", 0, 0.5, 0.5], ["Pt", "2h", 0.5, 0.5, 0.3321], ["Pt", "4i", 0, 0.5, 0.1631]], "relaxed_in": "r²SCAN", "starting_structure": "a calculated one from the Alexandria database"}, "values": {"magnetic_order": "antiferromagnetic", "kind_of_order_is_decided_in_this_method": true, "net_moment_μB_per_formula_unit": 0.0, "site_moments_μB": {"Cr": [3.05, -3.05]}, "with_spin_orbit": {"sizes_of_spin_moments_μB": {"Cr": 3.03}}, "without_it_on_the_same_k_points": {"sizes_of_spin_moments_μB": {"Cr": 3.04}}, "list_of_orders": [{"order": "spins opposed in half of the Cr–Cr pairs at 3.91 Å and none at 11.77 Å", "energy_meV_per_magnetic_atom": -7.4}, {"order": "spins opposed in 3/4 of the Cr–Cr pairs at 3.91 Å and none at 11.77 Å", "energy_meV_per_magnetic_atom": -7.1}, {"order": "the ground state's order (spins opposed in half of the Cr–Cr pairs at 3.91 Å and all at 11.77 Å)", "energy_meV_per_magnetic_atom": -6.7}, {"order": "parallel spins", "energy_meV_per_magnetic_atom": 0}, {"order": "spins opposed in all of the Cr–Cr pairs at 3.91 Å and all at 11.77 Å", "energy_meV_per_magnetic_atom": 30}]}, "ground_state": {"method": "r²SCAN", "program": "dft", "energy_above_hull_meV_per_atom": 0}, "notes_on_the_results": {"notes": ["By their coarse meshes of k-points, the list's energies can be several meV off.", "Spins are opposed in half of the Cr–Cr pairs at 3.93 Å and in all at 5.55 Å. The spins form alternating (101) layers, 3.7 Å apart.", "This is the lowest state found from seven collinear starts. The list's distances and energies, per Cr, are from rougher runs with fewer k-points, on the structure relaxed from parallel spins. With the two compared states relaxed and with the full k-points, this state lies 10.9 meV per Cr below parallel spins. The order that is lowest in the list has no final run to set against this one, so the pattern of the opposed spins is in doubt. The list leaves out further states, from +9.7 up.", "By our own fit to the orders' energies, the couplings compete. So a non-collinear order, which this search leaves out, is likely to be lower."]}}